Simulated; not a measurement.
{"formula": "Ba2LuUO6", "space_group": "I4/m", "property": "effective masses", "method": {"name": "r²SCAN+U without spin–orbit coupling or phonons, as the bare bands' conductivity masses, averaged over each edge's carriers at 300 K", "program": "The DFT code and BoltzTraP2 26.3.1"}, "notes": ["A carrier's mass is the harmonic mean over directions.", "The distance to the next band is the least at one k-point, among the states within 0.1 eV of the edge.", "The masses are averaged over magnetic domains.", "r²SCAN puts lutetium's filled 4f level too high, so it may form the valence top here or mix into it, where a real crystal's doesn't.", "The moments are held in their order, which a real crystal may have lost at 300 K. Another order, even of nearly the same energy, can halve or double a heavy mass.", "Values are capped at 50 mₑ. A heavier mass is only rough, and the interpolation's noise can make it far too light.", "These masses can depend strongly on the U, and with the same U two codes differed by a quarter in one of our tests. Real carriers in such a crystal may hop as small polarons, which are left out.", "In reality an actinide's 5f bands are much changed by spin–orbit coupling and by correlation, which are left out, so the figures for any edge that is made of them are only a rough guide.", "The remaining notes are on the crystal's structure and ground state.", "The ground state's moments on uranium are the spins alone, without the orbital moments that spin–orbit coupling brings. The real moments on uranium, and their order, may be quite different, or they may vanish.", "In our tests on UO₂, CeO₂ and CeF₃, the gap in r²SCAN+U was about 1 to 3 eV too narrow (against the measured gaps in Chen and Kaltsoyannis, J. Phys. Chem. C 126, 11426, 2022; Lukens et al., Chemical Science, 2023; and Itoh et al., Journal of Luminescence, 2009).", "With spin–orbit coupling a gap in r²SCAN+U is usually too narrow, so it needn't be nearer the real one than the gap without.", "r²SCAN+U can choose the wrong magnetic order, or give one to a crystal that really has none."], "caution": "Some of these results are doubtful; see the notes after them.", "values": {"electron_mass_mₑ": 4.0, "electron_masses_by_direction_mₑ": {"in the ab plane": 4.4, "along c": 3.4}, "electron_density_of_states_mass_mₑ": 7.4, "effective_density_of_conduction_states_at_300_K_per_cm3": 5.1e+20, "distance_to_the_next_conduction_band_of_its_spin_eV": 0.02, "hole_mass_mₑ": "over 50", "hole_masses_by_direction_mₑ": {"in the ab plane": "over 50", "along c": "over 50"}, "hole_density_of_states_mass_mₑ": 36, "effective_density_of_valence_states_at_300_K_per_cm3": 5.3e+21, "distance_to_the_next_valence_band_of_its_spin_eV": 1.1}, "structure": {"cell": {"a": 6.078, "c": 8.73}, "sites": [["Ba", "4d", 0, 0.5, 0.25], ["Lu", "2a", 0, 0, 0], ["U", "2b", 0, 0, 0.5], ["O", "4e", 0, 0, 0.253], ["O", "8h", 0.2075, 0.2992, 0]], "relaxed_in": "r²SCAN+U (U = 1 eV on uranium)", "starting_structure": "a calculated one from the Alexandria database"}, "ground_state": {"method": "r²SCAN+U", "program": "dft", "energy_above_hull_meV_per_atom": 0, "magnetic_order": "antiferromagnetic", "kind_of_order_is_decided_in_this_method": false}, "notes_on_the_results": {"notes": ["Holes: 2000 mₑ in the ab plane and 4100 along c, with a harmonic mean of 2400. Their density-of-states mass, with all bands and valleys, is 35.5 mₑ. At the edge's own wavevector, the next band of its spin lies 1.33 eV lower. Among the states within 0.1 eV of the edge, that vertical distance falls to about 1.10 eV.", "The magnetic cell is twice as large as the crystal's primitive cell. That folds the bands, so the next band can be the same one, brought from another wavevector.", "The remaining notes are on the crystal's structure and ground state.", "The magnetic order is undecided, since the lowest states are too close to rank with confidence.", "The gap depends on the order: in r²SCAN+U and on the same k-points, another state, with a net moment of 1.0 μB per formula unit, has a gap that is 0.07 eV narrower."], "on_the_method": {"known_error": "We have no test on magnets or on bands as narrow as its electrons' and holes', whose masses depend strongly on the functional and the U, and whose real carriers often hop as small polarons."}}, "run_times": {"this_property": ["r²SCAN+U single point with band energies, 6 runs (20 atoms, 108 k-points, spin-polarised): from 91 s (bands at 1 k-point) to 5.9 min (bands at 56 k-points) on 16 vCPUs (Intel Xeon), summing to 19 min.", "BoltzTraP2, band interpolation and Boltzmann transport (20 atoms, 20 bands, 412 irreducible k-points): 12 s on 4 vCPUs (AMD EPYC).", "Together these used 5.1 vCPU-hours."]}}